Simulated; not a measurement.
{"material": "amorphous SiO₂/largely crystalline HfO₂ with an oxide layer of 75% Sr and 25% Ti", "family": "dipole layers between amorphous silica and largely crystalline hafnia", "design": {"dopant": "Ti", "codopant": "Sr", "share": 75}, "added_cations_1e14_per_cm2": {"Sr": 5.44, "Ti": 1.81}, "method": "Learned potentials made this structure. NEP89 quenched the two films, and PET-MAD relaxed them, and then, with every mass set to 25 u, melted the middle of the stack at 5000 K, held it at 3200 K for 4.5 ps, cooled it to 1400 K in 9 ps and then to 100 K, and relaxed it. r²SCAN at 500 eV (PAW, Γ point, dipole correction) then relaxed it for up to 12 steps, towards 0.12 eV/Å. Atoms tagged 0 stayed where the potentials put them, and those tagged 2 moved as one body. The undoped stacks' and crystalline oxides' values were calculated beforehand in the DFT code, with the same PAW files. A threshold shift is the vacuum step of a blank, which is the same stack with a layer of HfO₂, less this stack's.", "check_against_measurements": "This method missed its check: for six elements, differences between mean shifts were 0.32 V off, where 0.25 was allowed and predicting no change gives 0.44. That supports a large change's direction, and not its size. The other quantities are unchecked. Measured with Sr alone, in other stacks: the most negative of five caps of unknown dose (Kirsch et al., Applied Physics Letters, 2008), whose shifts were 0.25 to 0.6 V in size (Sivasubramani et al., VLSI Symposium 2007). Measured with Ti alone, in other stacks: about +0.25 V for 1 nm of its oxide (Maeng et al., Applied Physics Letters 96, 082905, 2010).", "limits": "There is no silicon channel, gate metal or fixed charge, and the layer was put at the interface by hand. The potentials have no explicit long-range electrostatics. PET-MAD's energies favour large dipoles more than r²SCAN's do, so it probably exaggerates differences between layers. The slab's free faces can set its gap. The melt's height is fixed by an assumed volume for each oxide, which the added thickness mostly repeats.", "note": "This is one small glass. Its step scatters from glass to glass by 0.6 to 1.2 V, depending on the layer, so only the mean of many is a prediction. A state's shares are as the DFT code divides it among the atoms, and another division would give other shares.", "zero_of_the_shifts": "The blank only adds HfO₂ to HfO₂, which should shift nothing, yet its vacuum step lies 0.26 ± 0.05 V from that of the stack with no layer, for an unknown cause. So the zero of these shifts is unsure by about that much, and those from the blank were mostly more negative than the measured ones.", "threshold_shift_of_all_cells_V": {"mean": -0.927, "standard_error": 0.08, "cells": 128, "mean_from_the_stack_with_no_layer": -0.662}, "r2SCAN": {"vacuum_step_hafnia_less_silica_eV": -0.331, "slab_gap_eV": 3.146, "highest_filled_state_shares": {"O": 0.93, "Si": 0.0, "Hf": 0.04, "Sr": 0.03, "Ti": 0.0}, "lowest_empty_state_shares": {"O": 0.25, "Si": 0.01, "Hf": 0.03, "Sr": 0.01, "Ti": 0.7}, "threshold_shift_V": -1.219, "largest_force_left_eV_per_angstrom": 0.139, "dopants": {"Sr": {"effective_coordination_number": 4.91, "oxygen_bond_angstrom": 2.466, "share_of_its_oxygens_on_Si": 0.42, "share_of_its_oxygens_on_Hf": 0.53}, "Ti": {"effective_coordination_number": 3.77, "oxygen_bond_angstrom": 1.823, "share_of_its_oxygens_on_Si": 0.62, "share_of_its_oxygens_on_Hf": 0.25}}, "Si_O_Si_bridges": 43, "oxygens_on_one_Si": 10, "O_O_bonds": 0}, "structure_from_the_learned_potentials": {"cell_angstrom": [10.5, 10.5, 29.0], "elements": "O O Si O O O O O O O Si O O O Si Si O O Si Si O O Si Si O O Si O Si Si O Si Si Si Si Si O Si Si O Si O Si O O O O O Si O O O O O O Si O O O O O O O Si O O Si O O O O O Hf O O Hf O O O O O Hf Hf Hf O Hf O O O O Hf O O O Hf O O Hf Hf O O O O O O O Hf O O O Hf Hf Hf O O O O O O O O Hf O O O Hf Hf Hf O Hf O Hf O O Hf O O O O Hf Hf Hf O O Sr Sr Ti O O O O O O O Sr Ti Sr O O O Sr Sr", "tags": "010111010010110100001001011111000111000000000101000011110111110111111000211212212211112222212211112211211212211121122121221121121222211211221221111111111111111111", "positions_angstrom": [[8.918, 8.432, 8.319], [4.649, 0.686, 13.77], [9.775, 1.052, 7.086], [6.719, 9.156, 9.617], [8.885, 9.204, 10.916], [5.691, 0.569, 11.228], [4.837, 8.443, 7.917], [2.042, 5.694, 14.977], [6.283, 1.078, 8.533], [0.777, 1.049, 6.498], [6.314, 7.682, 13.165], [5.702, 6.305, 5.489], [1.002, 0.273, 10.884], [4.975, 6.486, 9.934], [7.134, 6.383, 6.361], [0.658, 9.758, 14.236], [3.78, 4.45, 5.234], [2.109, 9.531, 5.373], [1.842, 8.138, 6.215], [5.511, 2.351, 7.887], [8.187, 6.78, 10.026], [2.535, 3.349, 7.188], [4.111, 5.93, 5.885], [8.302, 5.157, 10.133], [6.579, 3.515, 7.665], [10.26, 8.92, 13.086], [0.387, 1.44, 9.921], [4.555, 4.218, 11.507], [8.73, 9.167, 12.539], [8.164, 8.381, 9.723], [4.159, 5.885, 7.509], [8.142, 3.76, 7.387], [2.794, 3.078, 8.757], [2.071, 0.725, 12.012], [2.995, 3.829, 11.413], [2.013, 4.403, 14.064], [8.94, 2.442, 6.786], [2.239, 0.499, 6.071], [9.228, 8.556, 6.729], [8.087, 7.658, 5.959], [5.133, 6.892, 8.352], [8.111, 5.044, 6.362], [3.501, 2.99, 5.923], [4.367, 2.756, 8.956], [4.866, 2.257, 6.413], [8.383, 3.192, 13.46], [2.849, 6.98, 5.566], [6.826, 4.683, 10.584], [3.508, 9.333, 8.247], [3.264, 0.193, 7.353], [6.653, 6.576, 7.903], [2.259, 8.384, 7.784], [5.393, 8.844, 12.524], [1.701, 8.663, 14.722], [2.659, 2.255, 11.789], [4.775, 10.332, 12.393], [0.204, 7.961, 6.271], [2.507, 4.206, 9.905], [9.34, 4.959, 11.373], [5.795, 6.273, 12.492], [7.928, 7.739, 12.851], [1.406, 0.624, 13.529], [8.663, 4.085, 8.898], [5.759, 10.476, 9.693], [4.162, 10.045, 9.552], [2.273, 4.786, 12.486], [5.517, 5.455, 11.103], [1.711, 1.963, 9.15], [10.183, 2.396, 11.037], [9.102, 10.183, 6.476], [2.8, 1.732, 5.141], [9.939, 0.973, 8.705], [10.343, 8.002, 23.433], [5.095, 10.401, 20.132], [3.631, 2.226, 18.729], [6.842, 2.755, 23.435], [1.529, 5.17, 20.246], [1.596, 4.048, 23.807], [3.343, 1.279, 22.045], [8.628, 7.887, 19.808], [10.341, 9.254, 21.849], [3.343, 2.753, 23.433], [5.092, 0.91, 18.255], [10.339, 9.047, 19.704], [8.152, 1.443, 16.51], [8.703, 6.477, 18.26], [8.593, 1.609, 23.859], [3.343, 6.53, 22.047], [6.844, 6.529, 22.047], [8.591, 9.298, 23.807], [8.593, 5.417, 22.334], [8.528, 10.386, 20.174], [10.344, 6.532, 22.043], [1.592, 1.607, 23.857], [1.631, 1.149, 18.494], [5.128, 4.86, 20.041], [3.32, 10.255, 18.147], [10.349, 3.792, 19.648], [3.343, 8.004, 23.434], [5.092, 1.607, 23.859], [1.634, 10.412, 20.162], [10.404, 2.407, 18.045], [10.342, 1.281, 22.047], [2.091, 1.336, 16.367], [6.788, 7.52, 18.126], [5.093, 6.857, 23.859], [5.039, 6.303, 18.365], [6.842, 9.253, 21.85], [10.342, 4.004, 21.853], [4.887, 1.539, 16.248], [6.832, 8.917, 19.699], [8.559, 1.201, 18.448], [6.844, 8.002, 23.434], [8.715, 6.733, 16.231], [8.677, 2.67, 19.889], [5.088, 4.048, 23.808], [8.589, 4.049, 23.809], [3.13, 5.09, 18.295], [6.843, 1.28, 22.047], [6.483, 2.232, 18.816], [8.595, 6.857, 23.859], [5.093, 0.167, 22.334], [1.617, 7.874, 20.057], [1.518, 2.636, 19.937], [3.342, 4.004, 21.849], [3.197, 3.832, 19.777], [7.036, 3.914, 19.722], [1.591, 0.168, 22.332], [3.293, 7.566, 18.061], [5.092, 5.418, 22.335], [5.092, 9.298, 23.807], [8.591, 0.168, 22.334], [6.842, 4.002, 21.851], [5.052, 7.82, 19.937], [3.366, 8.975, 19.708], [1.591, 9.298, 23.805], [10.317, 10.467, 18.284], [8.655, 5.204, 20.167], [3.343, 9.252, 21.85], [10.343, 2.753, 23.435], [1.574, 6.466, 18.624], [1.592, 5.418, 22.335], [1.591, 6.857, 23.859], [6.857, 10.195, 18.089], [10.492, 6.819, 14.603], [3.648, 7.534, 15.458], [9.737, 3.536, 12.428], [3.025, 3.208, 14.524], [6.125, 7.679, 14.745], [10.497, 7.704, 18.102], [10.101, 10.24, 15.308], [4.953, 5.896, 16.505], [7.135, 4.982, 18.039], [7.94, 10.275, 13.352], [6.888, 5.381, 15.531], [3.432, 1.557, 15.208], [6.882, 1.561, 14.42], [0.433, 3.882, 13.915], [3.233, 10.126, 11.955], [10.424, 5.18, 18.172], [7.948, 9.14, 16.033], [10.289, 2.099, 15.636]]}, "structure_after_r2SCAN": {"cell_angstrom": [10.5, 10.5, 29.0], "elements": "O O Si O O O O O O O Si O O O Si Si O O Si Si O O Si Si O O Si O Si Si O Si Si Si Si Si O Si Si O Si O Si O O O O O Si O O O O O O Si O O O O O O O Si O O Si O O O O O Hf O O Hf O O O O O Hf Hf Hf O Hf O O O O Hf O O O Hf O O Hf Hf O O O O O O O Hf O O O Hf Hf Hf O O O O O O O O Hf O O O Hf Hf Hf O Hf O Hf O O Hf O O O O Hf Hf Hf O O Sr Sr Ti O O O O O O O Sr Ti Sr O O O Sr Sr", "tags": "010111010010110100001001011111000111000000000101000011110111110111111000211212212211112222212211112211211212211121122121221121121222211211221221111111111111111111", "positions_angstrom": [[8.918, 8.432, 8.319], [4.821, 0.574, 13.698], [9.775, 1.052, 7.086], [6.74, 9.121, 9.598], [8.962, 9.173, 10.855], [5.775, 0.558, 11.182], [4.837, 8.443, 7.917], [2.182, 5.335, 15.204], [6.283, 1.078, 8.533], [0.777, 1.049, 6.498], [6.458, 7.645, 13.078], [5.702, 6.305, 5.489], [1.119, 0.19, 10.75], [4.988, 6.474, 9.928], [7.134, 6.383, 6.361], [1.051, 9.341, 13.914], [3.78, 4.45, 5.234], [2.109, 9.531, 5.373], [1.842, 8.138, 6.215], [5.511, 2.351, 7.887], [8.21, 6.742, 10.03], [2.535, 3.349, 7.188], [4.111, 5.93, 5.885], [8.33, 5.119, 10.16], [6.579, 3.515, 7.665], [10.57, 8.588, 12.796], [0.418, 1.396, 9.909], [4.565, 4.213, 11.503], [9.019, 8.988, 12.468], [8.182, 8.342, 9.72], [4.159, 5.885, 7.509], [8.142, 3.76, 7.387], [2.794, 3.078, 8.757], [2.164, 0.634, 11.906], [3.015, 3.77, 11.442], [2.062, 4.127, 14.176], [8.94, 2.442, 6.786], [2.239, 0.499, 6.071], [9.228, 8.556, 6.729], [8.087, 7.658, 5.959], [5.133, 6.892, 8.352], [8.111, 5.044, 6.362], [3.501, 2.99, 5.923], [4.367, 2.756, 8.956], [4.866, 2.257, 6.413], [8.371, 3.107, 13.424], [2.849, 6.98, 5.566], [6.842, 4.644, 10.574], [3.508, 9.333, 8.247], [3.264, 0.193, 7.353], [6.653, 6.576, 7.903], [2.259, 8.384, 7.784], [5.583, 8.814, 12.405], [2.303, 8.416, 14.194], [2.738, 2.166, 11.732], [4.879, 10.26, 12.31], [0.204, 7.961, 6.271], [2.506, 4.178, 9.943], [9.366, 4.865, 11.388], [5.883, 6.231, 12.461], [8.063, 7.657, 12.769], [1.439, 0.403, 13.37], [8.663, 4.085, 8.898], [5.798, 10.452, 9.661], [4.192, 10.054, 9.528], [2.317, 4.62, 12.618], [5.537, 5.427, 11.078], [1.695, 1.976, 9.108], [10.232, 2.288, 11.083], [9.102, 10.183, 6.476], [2.8, 1.732, 5.141], [9.939, 0.973, 8.705], [10.664, 7.273, 23.182], [5.409, 9.668, 19.898], [3.938, 1.468, 18.615], [7.163, 2.025, 23.185], [1.855, 4.463, 19.965], [1.916, 3.318, 23.557], [3.663, 0.55, 21.795], [8.978, 7.189, 19.494], [10.662, 8.524, 21.599], [3.663, 2.023, 23.183], [5.41, 0.218, 18.07], [10.686, 8.313, 19.433], [8.487, 0.747, 16.332], [8.946, 5.778, 17.993], [8.914, 0.879, 23.609], [3.663, 5.8, 21.797], [7.164, 5.8, 21.797], [8.912, 8.568, 23.557], [8.914, 4.687, 22.084], [8.838, 9.669, 19.934], [10.664, 5.802, 21.793], [1.912, 0.877, 23.607], [1.945, 0.463, 18.305], [5.436, 4.146, 19.808], [3.679, 9.517, 17.859], [10.656, 3.11, 19.408], [3.664, 7.274, 23.184], [5.413, 0.878, 23.608], [1.975, 9.674, 19.91], [10.712, 1.705, 17.839], [10.663, 0.551, 21.796], [2.397, 0.746, 16.21], [7.073, 6.851, 17.914], [5.414, 6.128, 23.609], [5.392, 5.575, 18.066], [7.162, 8.523, 21.6], [10.662, 3.275, 21.602], [5.202, 1.166, 16.179], [7.129, 8.209, 19.466], [8.878, 0.518, 18.292], [7.165, 7.272, 23.184], [8.865, 6.195, 16.021], [8.994, 1.991, 19.684], [5.409, 3.318, 23.557], [8.91, 3.32, 23.559], [3.481, 4.34, 18.004], [7.164, 0.55, 21.797], [6.815, 1.521, 18.638], [8.916, 6.127, 23.609], [5.413, -0.563, 22.084], [1.914, 7.132, 19.752], [1.819, 1.943, 19.715], [3.663, 3.274, 21.599], [3.518, 3.137, 19.54], [7.332, 3.228, 19.487], [1.912, -0.562, 22.082], [3.609, 6.849, 17.831], [5.413, 4.688, 22.084], [5.413, 8.568, 23.557], [8.912, -0.561, 22.084], [7.163, 3.273, 21.601], [5.356, 7.078, 19.693], [3.682, 8.234, 19.452], [1.911, 8.568, 23.555], [10.637, 9.766, 18.064], [8.95, 4.508, 19.909], [3.664, 8.522, 21.6], [10.664, 2.024, 23.185], [1.908, 5.709, 18.309], [1.912, 4.688, 22.084], [1.912, 6.127, 23.609], [7.15, 9.516, 17.873], [10.93, 6.86, 15.196], [3.96, 7.236, 15.43], [9.78, 3.448, 12.466], [3.082, 2.911, 14.56], [6.293, 7.631, 14.658], [10.87, 7.014, 17.712], [10.595, 9.432, 15.193], [5.278, 5.384, 16.166], [7.365, 4.321, 17.797], [8.422, 10.142, 13.384], [7.146, 5.08, 14.949], [3.727, 1.298, 15.183], [7.113, 1.271, 14.424], [0.505, 3.558, 13.968], [3.348, 10.059, 11.876], [10.694, 4.488, 17.908], [8.23, 8.716, 15.826], [10.595, 1.434, 15.438]]}, "run_times": ["melt and quench of 2 cells with the learned potential PET-MAD, 64 runs (162 atoms): 2,042 to 5,028 s each on 4 vCPUs (AMD EPYC, Intel Xeon).", "r²SCAN relaxation, 128 runs (162 atoms): 118 to 1,230 s each on 16 vCPUs (AMD EPYC, Intel Xeon).", "HSE06 single point, 4 runs (162 atoms): 370 to 527 s each on 16 vCPUs (AMD EPYC)."]}